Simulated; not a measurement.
{"formula": "IrCu8", "space_group": "I4/mmm", "property": "plasma frequency and Fermi velocity", "method": {"name": "r²SCAN", "program": "The DFT code and BoltzTraP2 26.3.1", "known_error": "In our tests on 28 metals, its plasma frequencies missed the measured ones by 13% in the median and were mostly too high, most of all in the magnets Fe and FeSn, at 1.7 and 2.6 times the measured."}, "notes": ["BoltzTraP2 interpolated the bands from 210 irreducible k-points. The sums over the Fermi surface are at 300 K, without spin–orbit coupling. The plasma frequency is Drude's, unscreened. All electrons are taken to have one mean free path λ, which isn't calculated. Correlations that make electrons heavier are left out."], "values": {"plasma_frequency_eV": 5.55, "rms_fermi_velocity_1e5_m_per_s": 5.86, "resistivity_times_mean_free_path_1e-16_ohm_m2": 9.85, "lowest_plasma_frequency_eV": 5.36, "highest_plasma_frequency_eV": 5.64, "resistivity_times_mean_free_path_along_best_axis_1e-16_ohm_m2": 9.78, "resistivity_times_mean_free_path_along_worst_axis_1e-16_ohm_m2": 9.99}, "structure": {"cell": {"a": 7.621, "c": 3.664}, "sites": [["Ir", "2a", 0, 0, 0], ["Cu", "8h", 0.3308, 0.3308, 0], ["Cu", "8i", 0.3364, 0, 0]], "relaxed_in": "r²SCAN", "starting_structure": "a calculated one from the Alexandria database"}, "ground_state": {"method": "r²SCAN", "program": "dft", "energy_above_hull_meV_per_atom": 43, "magnetic_order": "none"}, "notes_on_the_results": {"notes": ["The plasma frequency is 5.64 eV in the ab plane and 5.36 along c, with a root mean square of 5.55. On their own k-mesh, these sums have 0.41 states per eV and atom at the Fermi level.", "The resistivity times λ is 9.78 × 10⁻¹⁶ Ω m² in the ab plane and 9.99 along c, with a harmonic mean of 9.85."]}, "run_times": {"this_property": ["r²SCAN single point with band energies (9 atoms, 375 k-points, bands at 78 k-points): 19 s on 4 vCPUs (Intel Xeon).", "r²SCAN single point with band energies, 2 runs (9 atoms, 375 k-points): 15 s (bands at 210 k-points) and 15 s (bands at 320 k-points) on 16 vCPUs (Intel Xeon).", "BoltzTraP2, band interpolation and Boltzmann transport, 2 runs (9 atoms, 4 bands): 5 s (78 irreducible k-points) and 6 s (210 irreducible k-points) on 4 vCPUs (AMD EPYC).", "Together these used 10 vCPU-minutes."]}}